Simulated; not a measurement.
{"formula": "Ag3TaTe2Se2", "space_group": "Cmm2", "property": "large polarons", "method": {"name": "r²SCAN+rVV10, by Fröhlich's model and Feynman's solution of it, from the band masses, the Born charges and the vibrations at Γ, with the response to a field in r²SCAN", "program": "dft", "known_error": "In our tests on six simple semiconductors and halides, the electrons' coupling lay within 20% of the value that follows from measurements in five (listed by Devreese, arXiv:cond-mat/0004497) and was half of it in CuCl (whose measured phonon we took from memory), and holes, edges of d or f bands and compounds of Pb, Bi or Po weren't tested."}, "notes": ["Spin–orbit coupling is left out. Where an edge is made of the levels of Ta or Te or Se, other than s levels, it can change that carrier's mass severalfold, and the other values change with the mass.", "Masses are in electron masses, at the polar phonons' energy from each band edge, and α is the Fröhlich coupling. The model leaves out short-range forces, which can trap a carrier whatever its α.", "Here k is in the reciprocal vectors of the cell that is given.", "The remaining notes are on the crystal's structure and ground state.", "r²SCAN+rVV10 puts Cu's and Ag's filled d levels too high, so such a compound's gap is typically 0.6 to 1.1 eV too narrow, and can close."], "caution": "Some of these results are doubtful; see the notes after them.", "structure": {"cell": {"a": 8.58, "b": 9.116, "c": 6.233}, "sites": [["Ag", "2a", 0, 0, 0], ["Ag", "4c", 0.25, 0.25, 0.4907], ["Ta", "2a", 0, 0, 0.4968], ["Te", "4d", 0.26, 0, 0.2484], ["Se", "4e", 0, 0.2191, 0.7258]], "relaxed_in": "r²SCAN+rVV10", "starting_structure": "a calculated one, made by putting other elements into a structure from the Materials Project or the Crystallography Open Database and relaxing it with the learned potential PET-OMat"}, "values": {"electron_frohlich_coupling": 0.319, "electron_polaron_binding_meV": 5.8, "electron_polaron_mass_m_e": 1.1, "hole_frohlich_coupling": 0.221, "hole_polaron_binding_meV": 4.0, "hole_polaron_mass_m_e": 0.51, "mean_longitudinal_polar_phonon_meV": 18}, "ground_state": {"method": "r²SCAN+rVV10", "program": "dft", "energy_above_hull_meV_per_atom": 73, "magnetic_order": "none"}, "notes_on_the_results": {"notes": ["ε∞ is 5.98 and ε₀ is 6.39, and 1/ε∞ − 1/ε₀, as a mean over directions, is 0.0108. The longitudinal polar modes that screen most lie between 11 and 32 meV. One mean stands for them only roughly.", "Electrons, at the zone-boundary point k = (0, 0, 0.5): the conductivity mass is 1.0, and α uses ⟨√m⟩² = 1.1. Summed over the polar modes, α is 0.32, and with a mean phonon of 18 meV the length √(ħ/2mω) is 14.0 Å. The polaron is bound by 5.8 meV, and its mass is 1.1. By direction and band, the masses run from about 0.64 to 2.1 or more, so one mass stands for them only roughly. Another valley at a point near k = (0.5, 0.5, 0), 0.06 eV further from the gap, is left out.", "Holes, at the zone-boundary point k = (0, 1, 0.5): the conductivity mass is 0.49, and α uses ⟨√m⟩² = 0.51. Summed over the polar modes, α is 0.22, and with a mean phonon of 18 meV the length √(ħ/2mω) is 20.3 Å. The polaron is bound by 4.0 meV, and its mass is 0.51.", "With so narrow a calculated gap, ε∞ and a light band's mass can be far off, and the polarons' values with them."]}, "run_times": {"this_property": ["r²SCAN+rVV10 finite-difference Γ-point phonons with their ground state (8 atoms, 72 k-points): 63 s on 16 vCPUs (AMD EPYC).", "r²SCAN DFPT permittivity and Born charges with their ground state (8 atoms, 72 k-points, further k-points of its own for the field's response): 28 s on 16 vCPUs (AMD EPYC).", "r²SCAN+rVV10 single point with band energies, 5 runs (8 atoms, 36 k-points): from 11 s (bands at 15 k-points) to 28 s (bands at 56 k-points) on 4 vCPUs (AMD EPYC), summing to 92 s.", "Together these used 30 vCPU-minutes."]}}